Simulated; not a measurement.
{"formula": "SrZnPF", "space_group": "P4/nmm", "property": "point defect", "of": {"defect": "C on P's site"}, "method": {"name": "r²SCAN supercell at one k-point, searched from several starting structures in PBEsol, corrected for its size, and set against HSE06's band edges", "program": "VASP 6.6.1, with our DFT code for the band edges and the permittivity, and pydefect 0.10.1 for the correction", "known_error": "Twenty-four acceptors' levels were 0.26 eV from measured ones on average, and mostly too deep, and localised holes were up to 0.8 eV too deep; formation energies were 0.5 eV off for Schottky and Frenkel pairs, nearly all in halides, and a like calculation of neutral oxygen vacancies was 0.8 eV off."}, "notes": ["Charges from +1 to −1 were calculated, in a supercell of 64 atoms whose images lie 11.4 Å apart. There, at one mean-value k-point, away from Γ, VASP relaxed seven defect structures with PBEsol, and then, with r²SCAN, the best at each charge that the defect held. A relaxation stops, often at its first step in the second functional, once it is predicted to gain under 4 meV more in the first or 8 meV in the second, and that gain is counted. One that runs out of steps may have up to 50 meV left. The size correction (after Kumagai and Oba) uses a static permittivity of 12.1 to 16.5 by axis.", "F₂ is taken as no richer than at 1000 K and 1 bar, and all else is at 0 K.", "Only the nearest neighbours are listed, so longer bonds may be left out.", "The remaining notes are on the crystal's structure and ground state.", "The gap in r²SCAN is typically 20 to 30% too narrow, by our tests."], "caution": "Some of these results are doubtful; see the notes after them.", "values": {"host_band_gap_eV": 1.71, "stable_charges": [0, -1], "further_charges_may_be_stable": true, "transition_levels": [{"charges": "0/-1", "above_valence_band_eV": 0.6, "below_conduction_band_eV": 1.11, "kind": "hole localised at the defect"}], "formation_energy_with_fermi_level_at_valence_band_top_eV": {"0": 2.88, "-1": 3.48}, "formation_energy_with_fermi_level_in_mid_gap_eV": 2.62, "growth_for_these_energies": {"favours_the_defect": "most", "chemical_potentials_from_elements_at_0_K_eV": {"C": 0.0, "P": -1.28}, "in_equilibrium_with": ["elemental C", "solid SrF₂ from the Materials Project", "solid Sr₄Zn₅₁ from the Materials Project", "solid Sr₂ZnP₂ from Alexandria"]}, "unpaired_electrons": {"0": 1, "-1": 0}}, "structure": {"origin_choice": 2, "cell": {"a": 4.013, "c": 9.014}, "sites": [["Sr", "2c", 0.25, 0.25, 0.3412], ["Zn", "2a", 0.75, 0.25, 0], ["P", "2c", 0.25, 0.25, 0.8392], ["F", "2b", 0.75, 0.25, 0.5]], "relaxed_in": "r²SCAN", "starting_structure": "a measured one from the Crystallography Open Database"}, "ground_state": {"method": "r²SCAN", "program": "our DFT code", "energy_above_hull_meV_per_atom": 0, "magnetic_order": "none"}, "notes_on_the_results": {"notes": ["Aligned by the mean electrostatic potential, HSE06's valence-band top lies 0.29 eV below r²SCAN's, and its conduction-band bottom 0.23 eV above r²SCAN's, whose gap is 1.19 eV with the supercell's settings. Unless it is said below, a deep level stays put while those edges move, so its depth changes by that edge's shift.", "At the level (0/−1) the hole is localised on a single C (one with 4 Sr and 4 Zn neighbours). Its energy is taken from the orbital that it empties, in the distorted cell with that orbital filled, since r²SCAN would spread it out, and moves with the valence-band top from r²SCAN to HSE06. In our tests holes that spread this far over their neighbours came out 0.2 to 0.3 eV too deep in a cell of the usual size. It isn't known whether the defect can turn positive, since no starting structure put a second hole into the first one's distortion.", "At a charge of −1, it has 4 Zn at 2.14 Å and 4 Sr at 3.29 Å, where P had 4 Zn at 2.48 Å and 4 Sr at 3.27 Å. At a charge of 0 the defect has the localised hole. 42% of its orbital is on one C, with 6% on one Zn nearby. The C's 4 bonds to Zn, of 2.14 Å, shorten by 0.04 Å, and its 4 bonds to Sr, of 3.29 Å, lengthen by 0.23 Å. The C moves 0.25 Å relative to those neighbours.", "The following capture's numbers are only for information, and aren't settled, since the carrier is loosely trapped, and in GaN such a one's emission came out 0.8 eV too low. At a charge of 0 the defect can capture an electron from the conduction-band bottom, which frees 1.11 eV. The atoms then move, by 2.5 amu^½ Å in mass-weighted distance, and give 0.48 eV to phonons, so the emission peaks at 0.63 eV. Of that relaxation, 0.16 eV is the correction for the cell's size, mostly for the ions' polarisation beyond it. The motion and its forces are only those within the cell. By the forces that set off that motion, the phonons' mean energy is 27 meV, and so the Huang–Rhys factor is 18. That makes the band 0.27 eV wide at half its height in the cold, and 0.39 eV at 300 K. The two states' parabolas cross 0.21 eV up, which is the classical barrier to capture without light. Any error in HSE06's gap passes into these energies."]}, "run_times": {"this_property": ["Our DFT code, r²SCAN single point (8 atoms, 64 k-points): 5 s on 4 vCPUs (AMD EPYC).", "Our DFT code, HSE06 single point (8 atoms, 147 k-points): 21 s on 16 vCPUs (AMD EPYC).", "Our DFT code, r²SCAN single point with band energies (8 atoms, 128 k-points, bands at 4 k-points): 7 s on 4 vCPUs (AMD EPYC).", "Our DFT code, r²SCAN DFPT Γ-point phonons, permittivity and Born charges with their ground state (8 atoms, 144 k-points, 1,152-point k-mesh for the density and further k-points of its own for the field's response): 47 s on 16 vCPUs (AMD EPYC).", "pydefect, finite-size charge corrections, 9 runs: 2 to 4 s each on 4 vCPUs, summing to 27 s.", "Its runs, timed or not, include those on the perfect crystal, and any on an element, but not those behind its hull of competing phases."]}}